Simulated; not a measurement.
{"formula": "Cu3Sn", "space_group": "Pm-3m", "property": "surface energy and work function", "of": {"face": "(1 1 1)", "termination": "Cu3Sn, with Cu3Sn at 2.21 Å beneath it as cut"}, "method": {"name": "r²SCAN on a slab", "program": "dft", "known_error": "In our r²SCAN tests, work functions were 0.2 eV too low on average and up to 0.7 (37 faces of 16 crystals), and five elements' mean surface energies within 21% of measurement; compounds' are untested."}, "notes": ["The surface stress is rough: in our test on one face of a metal, it went from 0.8 to 1.9 N/m with the mesh and the thickness.", "The cut breaks 23.6 Cu–Cu (2.71 Å) and 23.6 Cu–Sn (2.71 Å) bonds per nm², for the two new faces together.", "The slab is bare and stoichiometric. A learned potential (PET-OMat) chose its cut and starting positions, from which r²SCAN relaxed it. A reconstruction may have been missed, and no other thickness was tried.", "The values leave out spin–orbit coupling.", "The remaining notes are on the crystal's structure and ground state.", "r²SCAN puts grey tin, the reference for Sn, about 0.1 eV per atom too far below white tin, the metal (against the real difference in Mehl et al., arXiv:2010.07168). So a metal's formation energy can be about 0.1 eV too high for each Sn atom, as our fit to measured intermetallics also finds, with a wide scatter. That changes its energy above the hull only where elemental Sn is a competing phase."], "caution": "The crystal's structure or ground state is in some doubt; see the notes after the results.", "values": {"surface_energy_J_per_m2": 0.78, "work_function_eV": 4.62, "tensile_surface_stress_averaged_over_directions_N_per_m": 3.2, "outer_atoms_move_out_from_slab_middle_A": {"Cu": -0.1, "Sn": 0.3}}, "structure": {"cell": {"a": 3.829}, "sites": [["Cu", "3c", 0, 0.5, 0.5], ["Sn", "1a", 0, 0, 0]], "relaxed_in": "r²SCAN", "starting_structure": "a calculated one from the Alexandria database", "slab": {"atoms": 28, "thickness_A": 15.5, "surface_cell": {"a": 5.41, "b": 5.41, "gamma": 60.0}}}, "ground_state": {"method": "r²SCAN", "program": "dft", "energy_above_hull_meV_per_atom": 74, "magnetic_order": "none"}, "notes_on_the_results": {"notes": ["The remaining notes are on the crystal's structure and ground state.", "Another structure of this formula, one from the Materials Project in space group P6_3/mmc, lies 47 meV per atom below the crystal."]}, "run_times": {"this_property": ["The learned potential PET-OMat, first guess at the structure, which DFT may not use (4 atoms): 9 s on 4 vCPUs (AMD EPYC).", "The learned potential PET-OMat, screening and relaxations of candidate slabs, 3 runs (at most 112 atoms): from 47 s (1 face) to 4.3 min (8 faces) on 16 vCPUs (AMD EPYC), summing to 6.2 min.", "r²SCAN relaxation in a fixed cell, 5 runs (cell with vacuum, 4 steps): from 11 s (16 atoms, 100 k-points) to 51 s (48 atoms, 35 k-points) on 16 vCPUs, summing to 2.8 min.", "r²SCAN single point, 4 runs (cell with vacuum): from 33 s (28 atoms, 100 k-points) to 2.1 min (32 atoms, 120 k-points) on 16 vCPUs, summing to 5.3 min.", "r²SCAN single point, 5 runs: from 7 s (4 atoms, 3,000 k-points) to 1.7 min (16 atoms, 225 k-points, cell with vacuum) on 4 vCPUs, summing to 3.9 min.", "Together these used 4.1 vCPU-hours.", "These runs were for 5 cuts of its faces together."]}}